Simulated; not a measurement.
{"formula": "VRh6Al", "space_group": "P4/mmm", "property": "plasma frequency and Fermi velocity", "method": {"name": "r²SCAN", "program": "The DFT code and BoltzTraP2 26.3.1", "known_error": "In our tests on 28 metals, its plasma frequencies missed the measured ones by 13% in the median and were mostly too high, most of all in the magnets Fe and FeSn, at 1.7 and 2.6 times the measured."}, "notes": ["BoltzTraP2 interpolated the bands from 8100 irreducible k-points. The sums over the Fermi surface are at 300 K, without spin–orbit coupling. The plasma frequency is Drude's, unscreened. All electrons are taken to have one mean free path λ, which isn't calculated. Correlations that make electrons heavier are left out."], "structure": {"cell": {"a": 5.358, "c": 3.771}, "sites": [["V", "1a", 0, 0, 0], ["Rh", "2f", 0, 0.5, 0], ["Rh", "4k", 0.2472, 0.2472, 0.5], ["Al", "1c", 0.5, 0.5, 0]], "relaxed_in": "r²SCAN", "starting_structure": "a calculated one from the Alexandria database"}, "values": {"plasma_frequency_eV": 4.65, "rms_fermi_velocity_1e5_m_per_s": 4.04, "resistivity_times_mean_free_path_1e-16_ohm_m2": 10.1, "lowest_plasma_frequency_eV": 4.54, "highest_plasma_frequency_eV": 4.88, "resistivity_times_mean_free_path_along_best_axis_1e-16_ohm_m2": 8.94, "resistivity_times_mean_free_path_along_worst_axis_1e-16_ohm_m2": 10.8}, "ground_state": {"method": "r²SCAN", "program": "dft", "energy_above_hull_meV_per_atom": 30, "magnetic_order": "none"}, "notes_on_the_results": {"notes": ["The plasma frequency is 4.54 eV in the ab plane and 4.88 along c, with a root mean square of 4.65. On their own k-mesh, these sums have 0.69 states per eV and atom at the Fermi level.", "The resistivity times λ is 10.8 × 10⁻¹⁶ Ω m² in the ab plane and 8.94 along c, with a harmonic mean of 10.1."]}, "run_times": {"this_property": ["r²SCAN single point with band energies, 2 runs (8 atoms, 432 k-points): 13 s (bands at 80 k-points) and 17 s (bands at 184 k-points) on 4 vCPUs (AMD EPYC).", "r²SCAN single point with band energies, 17 runs (8 atoms, 432 k-points): from 9 s (bands at 441 k-points) to 20 s (bands at 1,157 k-points) on 16 vCPUs (AMD EPYC), summing to 4.0 min.", "BoltzTraP2, band interpolation and Boltzmann transport, 5 runs (8 atoms, 8 bands): from 5 s (80 irreducible k-points) to 65 s (2,964 irreducible k-points) on 4 vCPUs (AMD EPYC), summing to 97 s.", "BoltzTraP2, band interpolation and Boltzmann transport (8 atoms, 8 bands, 8,100 irreducible k-points): 6.1 min on 32 vCPUs (AMD EPYC).", "Together these used 4.5 vCPU-hours."]}}